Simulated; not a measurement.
{"formula": "BaAgAuSiTe4", "space_group": "C2", "property": "Seebeck coefficient against doping and temperature", "of": {"carriers": "electrons"}, "method": {"name": "Boltzmann equation at a constant relaxation time, on HSE06's bands with spin–orbit coupling, as our own script fitted them to its levels and r²SCAN's", "program": "The DFT code and BoltzTraP2 26.3.1", "known_error": "In our tests on 16 doped crystals with gaps under 1 eV in r²SCAN, it missed 66 measured coefficients by 20 μV/K in the median, and nine in ten by under 70."}, "notes": ["BoltzTraP2 interpolated the bands from 183 k-points that symmetry leaves distinct, and misses further points near the edges by about 1 meV.", "The undoped values hang on the gap, and the coefficient above all on the assumption that electrons and holes have the same relaxation time. At 300 K they hold only for a perfect crystal, since a real one's defects can outnumber so few carriers.", "Each mass is that of one parabolic band with as many electrons and the same conductivity or Seebeck coefficient. Those are of the electrons alone, and count the undoped crystal's own among them.", "The values without an axis are for grains of all orientations side by side. In so low a symmetry the axes are the conductivity's principal ones, which are found anew at each doping and temperature.", "While one sign of carrier conducts, the coefficient depends on how the relaxation time changes with energy, and not on its length. The second set of values has scattering in proportion to the density of states, which in doped crystals missed measurements by more, nearly always falling short, and sometimes had the wrong sign.", "Doping only moves the Fermi level in the static crystal's bands, which is crude at 10²¹ per cm³. Phonon drag and polarons are left out, and whether the crystal can be so doped or so heated isn't calculated.", "The remaining notes are on the crystal's structure and ground state.", "r²SCAN+rVV10 puts Cu's and Ag's filled d levels too high, so such a compound's gap is typically 0.6 to 1.1 eV too narrow, and can close."], "caution": "Some of these results are doubtful; see the notes after them.", "structure": {"cell": {"a": 10.66, "b": 8.776, "c": 7.334, "beta": 131.82}, "sites": [["Ag", "2a", 0, 0, 0], ["Ba", "2b", 0, 0.6621, 0.5], ["Au", "2a", 0, 0.3273, 0], ["Si", "2b", 0, 0.1592, 0.5], ["Te", "4c", 0.1858, 0.3233, 0.8836], ["Te", "4c", 0.1899, -0.0048, 0.494]], "relaxed_in": "r²SCAN+rVV10", "starting_structure": "a calculated one from the Open Quantum Materials Database"}, "values": {"net_doping_per_cm3": [1e+18, 1e+19, 1e+20, 1e+21], "seebeck_coefficient_microvolt_per_K": {"300 K": [-435, -240, -68, null], "600 K": [-348, -306, -120, null], "900 K": [-29, -278, -160, null]}, "seebeck_coefficient_with_scattering_by_density_of_states_microvolt_per_K": {"300 K": [-402, -215, -52, null], "600 K": [-292, -279, -92, null], "900 K": [22, -231, -119, null]}, "seebeck_coefficient_by_axis_microvolt_per_K": {"best conducting": {"300 K": [-438, -241, -65, null], "600 K": [-390, -304, -116, null], "900 K": [126, -295, -155, null]}, "second": {"300 K": [-432, -236, -66, null], "600 K": [-407, -304, -118, null], "900 K": [-114, -304, -162, null]}, "third": {"300 K": [-434, -242, -73, null], "600 K": [-224, -311, -126, null], "900 K": [-140, -224, -165, null]}}, "conductivity_over_relaxation_time_1e18_per_ohm_m_s": {"300 K": [0.053, 0.54, 6.0, null], "600 K": [0.074, 0.57, 5.9, null], "900 K": [0.35, 0.66, 5.7, null]}, "conductivity_over_relaxation_time_by_axis_1e18_per_ohm_m_s": {"best conducting": {"300 K": [0.066, 0.68, 7.5, null], "600 K": [0.088, 0.72, 7.3, null], "900 K": [0.4, 0.79, 6.9, null]}, "second": {"300 K": [0.055, 0.56, 6.0, null], "600 K": [0.07, 0.58, 5.8, null], "900 K": [0.37, 0.64, 5.6, null]}, "third": {"300 K": [0.038, 0.38, 4.6, null], "600 K": [0.063, 0.43, 4.6, null], "900 K": [0.28, 0.55, 4.5, null]}}, "undoped_seebeck_coefficient_microvolt_per_K": {"300 K": 92, "600 K": 46, "900 K": 36}, "undoped_seebeck_coefficient_with_scattering_by_density_of_states_microvolt_per_K": {"300 K": 217, "600 K": 110, "900 K": 79}, "undoped_seebeck_coefficient_by_axis_microvolt_per_K": {"best conducting": {"300 K": 441, "600 K": 245, "900 K": 181}, "second": {"300 K": -83, "600 K": -67, "900 K": -53}, "third": {"300 K": -246, "600 K": -122, "900 K": -79}}, "undoped_conductivity_over_relaxation_time_1e18_per_ohm_m_s": {"300 K": 0.00026, "600 K": 0.05, "900 K": 0.35}, "undoped_conductivity_over_relaxation_time_by_axis_1e18_per_ohm_m_s": {"best conducting": {"300 K": 0.00032, "600 K": 0.061, "900 K": 0.43}, "second": {"300 K": 0.00027, "600 K": 0.051, "900 K": 0.36}, "third": {"300 K": 0.00019, "600 K": 0.037, "900 K": 0.27}}, "undoped_carriers_of_each_sign_per_cm3": {"300 K": 2200000000000000.0, "600 K": 3.9e+17, "900 K": 2.8e+18}, "fermi_level_above_the_conduction_band_bottom_eV": {"300 K": [-0.06, 0.0, 0.14, null], "600 K": [-0.17, -0.05, 0.13, null], "900 K": [-0.22, -0.12, 0.1, null]}, "conductivity_mass_in_electron_masses": {"300 K": [0.53, 0.52, 0.47, null], "600 K": [0.5, 0.49, 0.48, null], "900 K": [0.5, 0.49, 0.5, null]}, "seebeck_mass_in_electron_masses": {"300 K": [0.63, 0.62, 0.5, null], "600 K": [0.55, 0.54, 0.48, null], "900 K": [0.51, 0.51, 0.48, null]}, "highest_power_factor_over_relaxation_time_1e10_W_per_m_K2_s": {"300 K": 3.8, "600 K": 8.8, "900 K": 15}, "doping_at_that_power_factor_per_cm3": {"300 K": 3e+19, "600 K": 6e+19, "900 K": 8e+20}, "seebeck_coefficient_at_that_power_factor_microvolt_per_K": {"300 K": -146, "600 K": -154, "900 K": -69}, "with_a_coefficient_of_at_least_100_microvolt_per_K": {"highest_power_factor_over_relaxation_time_1e10_W_per_m_K2_s": {"900 K": 15}, "doping_at_that_power_factor_per_cm3": {"900 K": 1e+20}, "seebeck_coefficient_at_that_power_factor_microvolt_per_K": {"900 K": -149}}, "gap_of_these_bands_eV": 0.44}, "ground_state": {"method": "r²SCAN+rVV10", "program": "dft", "energy_above_hull_meV_per_atom": 33, "magnetic_order": "none"}, "notes_on_the_results": {"notes": ["The bands are r²SCAN's, corrected by a fit to HSE06's own levels at 38 k-points. Near the edges the fit misses a point that is left out of it by about 8 meV, on average.", "The bands have a gap of 0.44 eV, against a gap of 0.25 eV in r²SCAN with spin–orbit coupling. HSE06 was made self-consistent on a thin k-mesh, which can widen a narrow gap by about 0.05 eV.", "Within 0.3 eV of their bottom, the conduction bands have minima at a point near k = (0.08, 1, 0) (2 valleys, in one spin–orbit branch). Here k is in the reciprocal axes of the conventional cell. Valleys with a barrier of under 15 meV between them count as one. Where the coupling parts the spins, a valley that is named for a point may lie beside it.", "The undoped crystal's own electrons and holes change the coefficient by 10 μV/K or more up to 10¹⁸ per cm³ at 600 K and up to 10¹⁹ at 900 K, and the second set's often at heavier doping and lower temperature too. Those values hang on the gap, and on giving electrons and holes the same relaxation time.", "A null Seebeck coefficient at one doping is where the Fermi level would lie over 0.5 eV beyond the gap, which wasn't calculated.", "The highest power factor is sought among the dopings of 10¹⁷ to 10²¹ per cm³ that give the coefficient the carriers' own sign, and leave the Fermi level within 0.5 eV of the gap. At 900 K it is still rising at one of those limits. At 900 K its coefficient is under 100 μV/K in size, so the carriers' own conduction of heat would leave a poor thermoelectric."]}, "run_times": {"this_property": ["r²SCAN single point, 2 runs (8 atoms): 16 s (45 k-points) and 30 s (180 k-points) on 4 vCPUs (AMD EPYC).", "r²SCAN single point with band energies (8 atoms, 100 k-points, bands at 171 k-points): 18 s on 16 vCPUs (AMD EPYC).", "r²SCAN single point with band energies, 4 runs (8 atoms, 100 k-points): from 17 s (bands at 6 k-points) to 36 s (bands at 45 k-points) on 4 vCPUs (AMD EPYC), summing to 1.7 min.", "r²SCAN+SOC single point with band energies, 4 runs (8 atoms, 72 k-points): from 27 s (bands at 55 k-points) to 1.9 min (bands at 96 k-points) on 16 vCPUs, summing to 4.7 min.", "Gaussian-process model of a hybrid's correction to the bands, 3 runs: 1 to 2 s each on 4 vCPUs (AMD EPYC), summing to 4 s.", "HSE06+SOC single point with band energies, 2 runs (8 atoms, 16 k-points, light settings): 4.4 min (bands at 12 k-points) and 4.9 min (bands at 18 k-points) on 16 vCPUs (Intel Xeon).", "BoltzTraP2, band interpolation and Boltzmann transport (8 atoms, 6 bands, 183 irreducible k-points): 5 s on 4 vCPUs (AMD EPYC).", "BoltzTraP2, band interpolation and search for valleys (8 atoms, 6 bands, 183 irreducible k-points): 3 s on 4 vCPUs (AMD EPYC).", "Together these used 4.0 vCPU-hours."]}}